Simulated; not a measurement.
{"formula": "K8HI4Br3", "space_group": "R-3m", "property": "orbital make-up of the electronic states", "method": {"name": "r²SCAN+rVV10, with Löwdin's projections of the states", "program": "our DFT code", "known_error": "In our tests on 61 crystals, our DFT code and VASP agreed within 0.05 eV on a centre and 1 point on a share nine times in ten, but another choice of orbitals often changes a share by 10 to 60% of itself, and typically moves a centre by 0.1 eV, or by 0.3 for an early metal's d and 0.7 for a metal's p."}, "notes": ["Our DFT code projects the states on free atoms' orbitals, made orthogonal by Löwdin's method, and our own script averages over energy, so counts and shares are approximate.", "A shell's centre is the mean energy of the middle 80% of its filled states, over all its element's atoms, and its marks are the means around their 10% and 90% points. Its count includes its share of the bonds, so a formally empty shell has one too.", "Energies are from the valence-band top, and states are counted down to −12 eV, or −17 for K 3p, I 5p and Br 4p. A shell may have gaps between its marks, so its centre is a mean and needn't be a level. Weight in a distant band can pull a mark far out, and the centre too.", "The shares of the highest filled and the lowest empty state are means over any states that are degenerate with them. Those within 0.3 eV can differ, since a flatter band nearby can outweigh that state.", "These states are calculated without spin–orbit coupling, which would split Br 4p and I 5p.", "The remaining notes are on the crystal's structure and ground state.", "The gap in r²SCAN+rVV10 is typically 20 to 30% too narrow, by our tests."], "caution": "Some of these results are doubtful; see the notes after them.", "structure": {"cell": {"a": 9.472, "c": 23.308}, "sites": [["K", "6c", 0, 0, 0.2563], ["K", "18h", 0.1612, 0.8388, 0.0747], ["H", "3a", 0, 0, 0], ["I", "3b", 0, 0, 0.5], ["I", "9d", 0.5, 0, 0.5], ["Br", "9e", 0.5, 0, 0]], "relaxed_in": "r²SCAN+rVV10", "starting_structure": "a calculated one from the Alexandria database"}, "values": {"filled_shells": {"K 3p": {"electrons_per_atom": 6.0, "centre_eV": -13.08, "lower_mark_eV": -13.2, "upper_mark_eV": -13.0}, "H 1s": {"electrons_per_atom": 1.6, "centre_eV": -0.03, "lower_mark_eV": -0.1, "upper_mark_eV": 0.0}, "I 5p": {"electrons_per_atom": 5.7, "centre_eV": -1.39, "lower_mark_eV": -2.0, "upper_mark_eV": -0.9}, "Br 4p": {"electrons_per_atom": 5.8, "centre_eV": -2.16, "lower_mark_eV": -2.4, "upper_mark_eV": -1.7}}, "shares_within_0.3_eV_of_the_valence_band_top_percent": {"H 1s": 78, "I 5p": 5, "Br 4p": 1, "the rest": 17}, "shares_within_0.3_eV_of_the_conduction_band_bottom_percent": {"H 1s": 5, "I 5p": 2, "Br 4p": 1, "the rest": 92}, "shares_of_the_highest_filled_state_percent": {"H 1s": 78, "I 5p": 8, "the rest": 14}, "shares_of_the_lowest_empty_state_percent": {"H 1s": 9, "the rest": 91}}, "ground_state": {"method": "r²SCAN+rVV10", "program": "our DFT code", "energy_above_hull_meV_per_atom": 26, "magnetic_order": "none"}, "notes_on_the_results": {"notes": ["The highest energy at which K 3p holds most of the states is −12.89 eV, and the next band begins 1.35 eV above that.", "The rest of the states lies in shells that aren't named, such as most elements' outer s, or in no orbital, as between the atoms. At the conduction-band bottom it is so large that the named shells are a poor description. Most metals' empty p shells aren't projected on, so their neighbours' counts and shares take in part of that weight."]}, "run_times": {"this_property": ["Our DFT code, r²SCAN+rVV10 single point with density of states (16 atoms, 4×4×4 k-mesh, 7×7×7 k-mesh for the density of states): 51 s on 16 vCPUs (Intel Xeon)."]}}